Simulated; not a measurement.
{"series": "Loss of X from AlClX2 as a radical, in the gas", "what_changes": "the ligand X", "about": "These values are gathered from the members' own records, and the series may have further members that aren't given here. A pair of members is compared in the methods that have both. The methods disagree on it if two put it in opposite orders, each by more than any stated margin, and it's otherwise too close to tell if one is within that margin. Signs are counted likewise. A percentage is null where the mean size is within the margin. Agreement between methods doesn't show that they're right.", "quantities": [{"quantity": "the reaction's enthalpy at 298 K, in kJ/mol", "methods_and_checks": ["Single points, in Gaussian bases, on PBE0-D3(BJ) structures, with shared vibrational and spin–orbit terms. CCSD(T) is in a triple-zeta basis, with MP2's correction to quadruple zeta. A member may never have been made. The check that follows covers only the members that are marked as within it. On 36 measured main-group bond enthalpies (nearly all to H, halogens or alkyls, and none of them to Ga or In), ωB97M-V is off by a mean of 10 kJ/mol (3.1%), and passes the marks that were set beforehand."], "members": [{"member": "AlH2Cl (X = H)", "ωB97M-V": 356.1, "PBE0-D3(BJ)": 330.2, "r²SCAN-D4": 333.7, "ωB97M(2)": 352.7, "CCSD(T)": 352.9}, {"member": "AlMe2Cl (X = Me)", "ωB97M-V": 356.0, "PBE0-D3(BJ)": 333.0, "r²SCAN-D4": 320.3, "ωB97M(2)": 351.9, "CCSD(T)": 345.3}, {"member": "AlEt2Cl (X = Et)", "ωB97M-V": 328.7, "PBE0-D3(BJ)": 303.6, "r²SCAN-D4": 290.5, "ωB97M(2)": 326.7, "CCSD(T)": 321.6}, {"member": "AlF2Cl (X = F)", "ωB97M-V": 643.4, "PBE0-D3(BJ)": 615.3, "r²SCAN-D4": 628.2, "ωB97M(2)": 634.4, "CCSD(T)": 646.5}, {"member": "AlCl(NH2)2 (X = NH2, amido)", "ωB97M-V": 456.7, "PBE0-D3(BJ)": 428.1, "r²SCAN-D4": 422.7, "ωB97M(2)": 449.9, "CCSD(T)": 447.0}, {"member": "AlCl(NMe2)2 (X = NMe2, dimethylamido)", "ωB97M-V": 388.5, "PBE0-D3(BJ)": 357.8, "r²SCAN-D4": 347.4, "ωB97M(2)": 383.9, "CCSD(T)": 384.5}, {"member": "AlCl(OH)2 (X = OH, hydroxo)", "ωB97M-V": 537.4, "PBE0-D3(BJ)": 509.4, "r²SCAN-D4": 513.1, "ωB97M(2)": 532.6, "CCSD(T)": 536.4}, {"member": "AlCl(OiPr)2 (X = OiPr, isopropoxo)", "ωB97M-V": 485.8, "PBE0-D3(BJ)": 452.4, "r²SCAN-D4": 451.9, "ωB97M(2)": 480.1, "CCSD(T)": 487.7}], "agreement": {"margin": 4.0, "all methods": {"on_each_member's_sign": {"agree": 8, "disagree": 0}, "on_each_pair's_order": {"agree": 27, "disagree": 0, "too_close_to_tell": 1}}, "PBE0-D3(BJ) against ωB97M-V": {"on_each_member's_sign": {"agree": 8, "disagree": 0}, "on_each_pair's_order": {"agree": 27, "disagree": 0, "too_close_to_tell": 1}, "mean_difference": -27.9, "mean_absolute_difference_as_percent_of_the_mean_size": 6.3, "mean_absolute_difference_in_changes_between_members_as_percent_of_their_mean_size": 3.1}, "r²SCAN-D4 against ωB97M-V": {"on_each_member's_sign": {"agree": 8, "disagree": 0}, "on_each_pair's_order": {"agree": 27, "disagree": 0, "too_close_to_tell": 1}, "mean_difference": -30.6, "mean_absolute_difference_as_percent_of_the_mean_size": 6.9, "mean_absolute_difference_in_changes_between_members_as_percent_of_their_mean_size": 8.3}, "ωB97M(2) against ωB97M-V": {"on_each_member's_sign": {"agree": 8, "disagree": 0}, "on_each_pair's_order": {"agree": 27, "disagree": 0, "too_close_to_tell": 1}, "mean_difference": -5.05, "mean_absolute_difference_as_percent_of_the_mean_size": 1.1, "mean_absolute_difference_in_changes_between_members_as_percent_of_their_mean_size": 2.0}, "CCSD(T) against ωB97M-V": {"on_each_member's_sign": {"agree": 8, "disagree": 0}, "on_each_pair's_order": {"agree": 27, "disagree": 0, "too_close_to_tell": 1}, "mean_difference": -3.84, "mean_absolute_difference_as_percent_of_the_mean_size": 1.1, "mean_absolute_difference_in_changes_between_members_as_percent_of_their_mean_size": 4.9}}}, {"quantity": "the length of the bond that breaks, in Å", "methods_and_checks": ["Relaxed in PBE0-D3(BJ), in the DFT code. On 33 measured gas-phase bond lengths, PBE0-D3(BJ) is off by a mean of 0.009 Å (0.5%), and passes the marks that were set beforehand."], "members": [{"member": "AlH2Cl (X = H)", "PBE0-D3(BJ)": 1.574}, {"member": "AlMe2Cl (X = Me)", "PBE0-D3(BJ)": 1.941}, {"member": "AlEt2Cl (X = Et)", "PBE0-D3(BJ)": 1.952}, {"member": "AlF2Cl (X = F)", "PBE0-D3(BJ)": 1.631}, {"member": "AlCl(NH2)2 (X = NH2, amido)", "PBE0-D3(BJ)": 1.757}, {"member": "AlCl(NMe2)2 (X = NMe2, dimethylamido)", "PBE0-D3(BJ)": 1.766}, {"member": "AlCl(OH)2 (X = OH, hydroxo)", "PBE0-D3(BJ)": 1.683}, {"member": "AlCl(OiPr)2 (X = OiPr, isopropoxo)", "PBE0-D3(BJ)": 1.674}]}]}